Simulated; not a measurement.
{"formula": "Ba6Se5", "space_group": "C2/m", "property": "orbital make-up of the electronic states", "method": {"name": "r²SCAN+rVV10, with Löwdin's projections of the states", "program": "our DFT code", "known_error": "In our tests on 61 crystals, our DFT code and VASP agreed within 0.05 eV on a centre and 1 point on a share nine times in ten, but another choice of orbitals often changes a share by 10 to 60% of itself, and typically moves a centre by 0.1 eV, or by 0.3 for an early metal's d and 0.7 for a metal's p."}, "notes": ["Our DFT code projects the states on free atoms' orbitals, made orthogonal by Löwdin's method, and our own script averages over energy, so counts and shares are approximate.", "A shell's centre is the mean energy of the middle 80% of its filled states, over all its element's atoms, and its marks are the means around their 10% and 90% points. Its count includes its share of the bonds, so a formally empty shell has one too.", "Energies are from the Fermi level, and states are counted down to −17 eV. A shell may have gaps between its marks, so its centre is a mean and needn't be a level. Weight in a distant band can pull a mark far out, and the centre too.", "Densities of states are of both spins, and are converged to about 5%, except beside narrow peaks and in dips. Those at the Fermi level are averaged over about 0.1 eV, so beside a steep edge they take in its tail.", "The rest of the states lies in shells that aren't named, such as most elements' outer s, or in no orbital, as between the atoms. Most metals' empty p shells aren't projected on, so their neighbours' counts and shares take in part of that weight.", "The empty d shell of Ba is projected on for the shares, and not for the counts.", "The d shell of Ba is wide enough to take in part of the neighbours' states, so its weight at the Fermi level can be too high.", "These states are calculated without spin–orbit coupling, which would split Ba 5p and Se 4p."], "caution": "The crystal's structure or ground state is in some doubt; see the notes after the results.", "values": {"filled_shells": {"Ba 5p": {"electrons_per_atom": 6.0, "centre_eV": -14.68, "lower_mark_eV": -15.3, "upper_mark_eV": -13.8}, "Se 4p": {"electrons_per_atom": 5.4, "centre_eV": -3.62, "lower_mark_eV": -4.3, "upper_mark_eV": -3.2}}, "states_at_the_fermi_level_per_eV_per_atom": 0.4, "mean_states_per_eV_per_atom_in_ranges_from_the_fermi_level": {"−1.5 to 0 eV": 0.12, "−0.3 to 0 eV": 0.28, "0 to 0.3 eV": 0.62, "0 to 1.5 eV": 0.65}, "shares_at_the_fermi_level_percent": {"Ba 5d": 82, "Se 4p": 3, "the rest": 15}, "states_at_the_fermi_level_per_eV_per_atom_of_its_element": {"Ba 5d": 0.6, "Se 4p": 0.023}}, "structure": {"cell": {"a": 8.062, "b": 13.956, "c": 8.06, "beta": 109.45}, "sites": [["Ba", "4i", 0.2443, 0, 0.7546], ["Ba", "8j", 0.245, 0.1703, 0.2463], ["Se", "2a", 0, 0, 0], ["Se", "4g", 0, 0.3341, 0], ["Se", "4h", 0, 0.1668, 0.5]], "relaxed_in": "r²SCAN+rVV10", "starting_structure": "a calculated one from the Alexandria database"}, "ground_state": {"method": "r²SCAN+rVV10", "program": "our DFT code", "energy_above_hull_meV_per_atom": 34, "magnetic_order": "ferromagnetic", "kind_of_order_is_decided_in_this_method": false}, "notes_on_the_results": {"notes": ["Within 1.5 eV of the Fermi level the density of states, per eV and atom and averaged over about 0.1 eV, is highest (0.80) at +1.15 eV. Unaveraged, it is under 0.002, as in a gap or a very light band, from about −0.88 to −0.43 eV.", "The remaining notes are on the crystal's structure and ground state.", "The magnetic order is undecided, since no order with opposed spins was tried. DFT often gives a metal weak moments that the real one lacks, so this one's may not be real."]}, "run_times": {"this_property": ["Our DFT code, r²SCAN+rVV10 single point with density of states, 2 runs (11 atoms, 180 k-points, 900-point k-mesh for the density of states, spin-polarised): 2.8 to 2.9 min each on 16 vCPUs (AMD EPYC).", "Of these, the runs added for the analysis of the shells (methods run: r²SCAN+rVV10) used 47 vCPU-minutes.", "Of these, the runs added for the analysis of the Fermi level (methods run: r²SCAN+rVV10) used 45 vCPU-minutes.", "A calculation may also rest on runs that weren't added for it."]}}